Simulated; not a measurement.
{"formula": "SrCa2Sb2", "space_group": "P-3m1", "property": "orbital make-up of the electronic states", "method": {"name": "r²SCAN+rVV10, with Löwdin's projections of the states", "program": "our DFT code", "known_error": "In our tests on 61 crystals, our DFT code and VASP agreed within 0.05 eV on a centre and 1 point on a share nine times in ten, but another choice of orbitals often changes a share by 10 to 60% of itself, and typically moves a centre by 0.1 eV, or by 0.3 for an early metal's d and 0.7 for a metal's p."}, "notes": ["Our DFT code projects the states on free atoms' orbitals, made orthogonal by Löwdin's method, and our own script averages over energy, so counts and shares are approximate.", "A shell's centre is the mean energy of the middle 80% of its filled states, over all its element's atoms, and its marks are the means around their 10% and 90% points. Its count includes its share of the bonds, so a formally empty shell has one too.", "Energies are from the valence-band top, and states are counted down to −17 eV. A shell may have gaps between its marks, so its centre is a mean and needn't be a level. Weight in a distant band can pull a mark far out, and the centre too.", "The shares of the highest filled and the lowest empty state are means over any states that are degenerate with them. Those within 0.3 eV can differ, since a flatter band nearby can outweigh that state.", "The rest of the states lies in shells that aren't named, such as most elements' outer s, or in no orbital, as between the atoms. Most metals' empty p shells aren't projected on, so their neighbours' counts and shares take in part of that weight.", "The empty d shells of Sr and Ca are projected on for the shares, and not for the counts.", "The d shells of Sr and Ca are wide enough to take in part of the neighbours' states, so their weight in the filled states can be too high.", "These states are calculated without spin–orbit coupling, which would split Sb 5p.", "The remaining notes are on the crystal's structure and ground state.", "The gap in r²SCAN+rVV10 is typically 20 to 30% too narrow, by our tests."], "structure": {"cell": {"a": 5.117, "c": 7.925}, "sites": [["Sr", "1a", 0, 0, 0], ["Ca", "2d", "1/3", "2/3", 0.3538], ["Sb", "2d", "1/3", "2/3", 0.7624]], "relaxed_in": "r²SCAN+rVV10", "starting_structure": "a calculated one, made by putting other elements into a structure from the Materials Project or the Crystallography Open Database and relaxing it with the learned potential PET-OMat"}, "values": {"filled_shells": {"Sb 5s": {"electrons_per_atom": 1.8, "centre_eV": -8.01, "lower_mark_eV": -8.3, "upper_mark_eV": -7.6}, "Sb 5p": {"electrons_per_atom": 5.0, "centre_eV": -1.1, "lower_mark_eV": -2.1, "upper_mark_eV": -0.5}}, "shares_within_0.3_eV_of_the_valence_band_top_percent": {"Sb 5p": 73, "Ca 3d": 20, "Sr 4d": 3, "Sb 5s": 1, "the rest": 3}, "shares_within_0.3_eV_of_the_conduction_band_bottom_percent": {"Ca 3d": 50, "Sr 4d": 35, "Sb 5p": 2, "the rest": 12}, "shares_of_the_highest_filled_state_percent": {"Sb 5p": 74, "Ca 3d": 22, "Sb 5s": 2, "the rest": 2}, "shares_of_the_lowest_empty_state_percent": {"Sr 4d": 50, "Ca 3d": 38, "the rest": 12}}, "ground_state": {"method": "r²SCAN+rVV10", "program": "our DFT code", "energy_above_hull_meV_per_atom": 0, "magnetic_order": "none"}, "run_times": {"this_property": ["Our DFT code, r²SCAN+rVV10 single point with density of states, 2 runs (5 atoms, 144 k-points, 1,183-point k-mesh for the density of states): 8 to 9 s each on 16 vCPUs (AMD EPYC).", "Of these, the runs added for the analysis of the shells (methods run: r²SCAN+rVV10) used 2.4 vCPU-minutes.", "Of these, the runs added for the analysis of the band edges (methods run: r²SCAN+rVV10) used 2.1 vCPU-minutes.", "A calculation may also rest on runs that weren't added for it."]}}